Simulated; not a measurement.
{"formula": "CaPaNi2P2", "space_group": "P-3m1", "property": "plasma frequency and Fermi velocity", "method": {"name": "r²SCAN", "program": "The DFT code and BoltzTraP2 26.3.1", "known_error": "In our tests on 28 metals, its plasma frequencies missed the measured ones by 13% in the median and were mostly too high, most of all in the magnets Fe and FeSn, at 1.7 and 2.6 times the measured."}, "notes": ["BoltzTraP2 interpolated the bands from 261 irreducible k-points. The sums over the Fermi surface are at 300 K, without spin–orbit coupling. The plasma frequency is Drude's, unscreened. All electrons are taken to have one mean free path λ, which isn't calculated. Correlations that make electrons heavier are left out.", "In reality an actinide's 5f bands are much changed by spin–orbit coupling and by correlation, which are left out, so these figures are only a rough guide wherever those bands reach the Fermi level.", "The remaining notes are on the crystal's structure and ground state.", "Few compounds of Pa have been made, so a missing competing phase is likelier than usual.", "DFT can miss strong correlation in the 5f bands of protactinium, so the real states at the Fermi level may be quite different."], "values": {"plasma_frequency_eV": 1.94, "rms_fermi_velocity_1e5_m_per_s": 2.07, "resistivity_times_mean_free_path_1e-16_ohm_m2": 28.6, "lowest_plasma_frequency_eV": 1.09, "highest_plasma_frequency_eV": 2.25, "resistivity_times_mean_free_path_along_best_axis_1e-16_ohm_m2": 21.4, "resistivity_times_mean_free_path_along_worst_axis_1e-16_ohm_m2": 86.4}, "structure": {"cell": {"a": 3.897, "c": 7.859}, "sites": [["Ca", "1a", 0, 0, 0], ["Pa", "1b", 0, 0, 0.5], ["Ni", "2d", "1/3", "2/3", 0.2827], ["P", "2d", "1/3", "2/3", 0.7461]], "relaxed_in": "r²SCAN", "starting_structure": "a calculated one from the Alexandria database"}, "ground_state": {"method": "r²SCAN", "program": "dft", "energy_above_hull_meV_per_atom": 0, "magnetic_order": "none"}, "notes_on_the_results": {"notes": ["The plasma frequency is 2.25 eV in the ab plane and 1.09 along c, with a root mean square of 1.94. On their own k-mesh, these sums have 0.58 states per eV and atom at the Fermi level.", "The resistivity times λ is 21.4 × 10⁻¹⁶ Ω m² in the ab plane and 86.4 along c, with a harmonic mean of 28.6."]}, "run_times": {"this_property": ["r²SCAN single point with band energies, 2 runs (6 atoms, 500 k-points): 12 s (bands at 100 k-points) and 20 s (bands at 261 k-points) on 4 vCPUs (Intel Xeon).", "r²SCAN single point with band energies (6 atoms, 500 k-points, bands at 320 k-points): 14 s on 16 vCPUs (Intel Xeon).", "BoltzTraP2, band interpolation and Boltzmann transport, 2 runs (6 atoms, 6 bands): 4 s (100 irreducible k-points) and 4 s (261 irreducible k-points) on 4 vCPUs (AMD EPYC).", "Together these used 6.4 vCPU-minutes."]}}